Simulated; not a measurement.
{"formula": "Ta4GeC2Sb", "space_group": "P-6m2", "property": "relaxed structure and formation energy", "method": {"name": "r²SCAN", "program": "dft", "known_error": "On alloys and other crystals with few anions or none in our tests, it missed measured formation enthalpies by 0.05 eV per atom and volumes by 1.5% on average. Its competing phases and elements may have used any of our builds. Put on one zero, their energies agreed within 0.13 meV per atom in nine of ten, but about one magnetic run in fifty ended in another state."}, "notes": ["A learned potential took the relaxation's first steps, and DFT finished it. No distortion of lower symmetry was looked for, except any that an order of spins or orbitals brings, so the crystal may be unstable against one.", "The values with spin–orbit coupling rest on a further run, with no atom moved. All the others leave it out.", "The hull is built from a list of measured and predicted phases of these elements, in the same method. Most of those were relaxed by a learned potential and then loosely by DFT, which in a few left the potential's cell as it was.", "In our tests the cohesive energies of 22 transition metals missed by 0.4 eV per atom on average, and a compound carries its elements' errors in proportion.", "The states at the Fermi level are averaged over about 0.1 eV.", "A label such as Ta1 counts that element's sites, in the structure's order.", "Our list of phases has no other structure of this formula, so none was compared."], "structure": {"cell": {"a": 3.32, "c": 12.532}, "sites": [["Ta", "2g", 0, 0, 0.3284], ["Ta", "2h", "1/3", "2/3", 0.1512], ["Ge", "1a", 0, 0, 0], ["C", "2i", "2/3", "1/3", 0.2416], ["Sb", "1d", "1/3", "2/3", 0.5]], "relaxed_in": "r²SCAN", "before_relaxation": {"source": "a calculated one from the Open Quantum Materials Database", "space_group": "P-6m2", "cell": {"a": 3.313, "c": 12.759}, "sites": [["Ta", "2g", 0, 0, 0.3285], ["Ta", "2h", "1/3", "2/3", 0.152], ["Ge", "1a", 0, 0, 0], ["C", "2i", "2/3", "1/3", 0.2418], ["Sb", "1d", "1/3", "2/3", 0.5]]}}, "values": {"formation_energy_eV_per_atom": -0.432, "energy_above_hull_meV_per_atom": 104, "cohesive_energy_eV_per_atom": 7.12, "band_gap_eV": 0.0, "states_at_fermi_level_per_eV_per_atom": 0.42, "unenhanced_sommerfeld_coefficient_mJ_per_K2_per_mol_of_atoms": 0.99, "density_g_per_cm3": 13.08, "volume_Å3_per_atom": 14.95, "magnetic_order": "none", "formation_energy_with_spin_orbit_eV_per_atom": -0.431, "band_gap_with_spin_orbit_eV": 0.0, "states_at_fermi_level_with_spin_orbit_per_eV_per_atom": 0.4, "dimensions_of_bonding": 3, "is_polar": false, "nearest_neighbours_Å": {"Ta–C": 2.2, "Ta–Ge": 2.7, "Ta–Sb": 2.88}, "neighbours": {"Ta1": "3 C at 2.20 Å, 3 Sb at 2.88 Å and 9 Ta (3 at 2.93 and 6 at 3.32 Å)", "Ta2": "3 C at 2.23 Å, 3 Ge at 2.70 Å and 9 Ta (3 at 2.93 and 6 at 3.32 Å)", "Ge": "6 Ta at 2.70 Å [trigonal prism]", "C": "6 Ta (3 at 2.20 and 3 at 2.23 Å) [CTa₆ octahedron, angles 83 to 98°]", "Sb": "6 Ta at 2.88 Å and 6 Sb at 3.32 Å"}, "shortest_distances_of_other_pairs_Å": {"Ge–Ge": 3.32}, "lowest_mixture_of_other_formulas": [{"formula": "Ta6C5", "space_group": "P3_112", "share_of_atoms": 0.412, "formation_energy_eV_per_atom": -0.718, "structure_is_by_analogy": true}, {"formula": "Ta3GeC", "space_group": "Cmcm", "share_of_atoms": 0.25, "formation_energy_eV_per_atom": -0.569, "structure_is_by_analogy": true}, {"formula": "Ta10Ge6C", "space_group": "P-31m", "share_of_atoms": 0.212, "formation_energy_eV_per_atom": -0.458, "structure_is_by_analogy": true}, {"formula": "Sb", "share_of_atoms": 0.125}], "energy_above_that_mixture_meV_per_atom": 104}, "notes_on_the_results": {"notes": ["Through its 3 C, each Ta shares edges with 3 Ta, and corners with 9 Ta (Ta–C–Ta 96 to 179°). That count leaves out Ge and Sb.", "The formation energy is relative to bcc Ta, diamond Ge, graphite and rhombohedral Sb.", "No lower state came from starting with parallel or opposed spins."]}, "run_times": {"relaxation_and_ground_state": ["The learned potential PET-MAD, first guess at the structure, which DFT may not use (8 atoms): 12 s on 4 vCPUs (AMD EPYC).", "r²SCAN single point, 10 runs: from 4 s (8 atoms, 363 k-points, light settings) to 39 s (16 atoms, 242 k-points, spin-polarised, light settings) on 4 vCPUs, summing to 2.4 min.", "r²SCAN single point, 2 runs (16 atoms, 288 k-points, spin-polarised, light settings): 18 to 31 s each on 16 vCPUs.", "r²SCAN relaxation (8 atoms, 432 k-points, 6 steps): 9 s on 4 vCPUs (AMD EPYC).", "r²SCAN single point with band energies (8 atoms, 576 k-points, bands at 184 k-points): 18 s on 4 vCPUs (AMD EPYC).", "r²SCAN single point with density of states (8 atoms, 243 k-points, 1,944-point k-mesh for the density of states): 23 s on 4 vCPUs (Intel Xeon).", "r²SCAN+SOC single point with density of states (8 atoms, 243 k-points, 1,944-point k-mesh for the density of states): 11 s on 16 vCPUs (AMD EPYC).", "Together these used 30 vCPU-minutes."]}}